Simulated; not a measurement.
{"formula": "Ca2FeVO6", "space_group": "P2_1/c", "property": "Bader charges", "method": {"name": "r²SCAN+U (U = 2.5 eV on Fe and 1 eV on V), with Bader's analysis of the density", "program": "our DFT code", "known_error": "In our tests on over 100 crystals, our DFT code's and VASP's mean charges of an element differed by 0.01 e in the median, and by about 0.3 e at most, in perchlorates, where our DFT code's match a calculation with all the electrons."}, "notes": ["A Bader charge is not an oxidation state: in a salt it's usually smaller, and in an alloy it also counts how the atoms share the space.", "Our own script averages the atoms' charges, and gives any maximum of the density on a bond between two like atoms of a non-metal or metalloid to those atoms.", "The remaining notes are on the crystal's structure and ground state.", "In our tests on oxides, the gap in r²SCAN with a U missed measured ones by 0.5 eV on average, and was about as often too wide as too narrow.", "r²SCAN+U can choose the wrong magnetic order, or give one to a crystal that really has none."], "structure": {"cell": {"a": 5.318, "b": 5.414, "c": 9.246, "beta": 125.19}, "sites": [["Ca", "4e", 0.2402, 0.0449, 0.7495], ["Fe", "2a", 0, 0, 0], ["V", "2d", 0.5, 0, 0.5], ["O", "4e", 0.1788, 0.201, 0.4611], ["O", "4e", 0.2599, 0.7178, 0.4592], ["O", "4e", 0.3346, 0.0181, 0.2586]], "relaxed_in": "r²SCAN+U (U = 2.5 eV on Fe and 1 eV on V)", "starting_structure": "a guess, made by putting other elements into a known structure and scaling its cell"}, "values": {"mean_charges_e": {"Ca": 1.61, "Fe": 1.93, "V": 2.39, "O": -1.26}, "mean_basin_volumes_Å3": {"Ca": 11.1, "Fe": 7.3, "V": 6.1, "O": 12.2}}, "ground_state": {"method": "r²SCAN+U", "program": "our DFT code", "energy_above_hull_meV_per_atom": 55, "magnetic_order": "antiferromagnetic"}, "run_times": {"this_property": ["Our DFT code, r²SCAN+U single point with Bader charges (40 atoms, 96 k-points, spin-polarised): 57 s on 16 vCPUs (AMD EPYC)."]}}